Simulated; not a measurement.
{"formula": "MgAlO(PO4)", "space_group": "P2_1/c", "property": "dielectric response", "method": {"name": "r²SCAN perturbation theory, at 0 K", "program": "dft", "known_error": "In our tests against measurements, in r²SCAN, electronic permittivities of main-group and closed-shell compounds were typically 4% too high (65 crystals), and static ones under 20 were 4% off (85, mostly measured at room temperature)."}, "notes": ["The indices and the reflectance, at normal incidence, hold well below the gap and above the vibrations, and the polarisability is by Clausius and Mossotti's relation. A single permittivity is a mean over directions, and the single index and the reflectance follow from the mean electronic permittivity. The principal indices are listed lowest first, and the birefringence is their spread.", "Tensors have x along a and y in the plane of a and b, and a Born tensor is that of the atom at its site's listed position, with a row for each direction of the field. An element's sites are numbered in the structure's order.", "The listed frequencies are harmonic, at Γ and transverse, with each degenerate set given once. Stability away from Γ wasn't calculated.", "The remaining notes are on the crystal's structure and ground state.", "The gap in r²SCAN is typically 20 to 30% too narrow, by our tests."], "structure": {"cell": {"a": 7.125, "b": 10.326, "c": 5.262, "beta": 90.31}, "sites": [["Mg", "4e", 0.0204, 0.1426, 0.0928], ["Al", "4e", 0.3597, 0.1705, 0.6758], ["P", "4e", 0.2208, 0.5936, 0.913], ["O", "4e", 0.0896, 0.685, 0.0598], ["O", "4e", 0.1164, 0.5397, 0.6797], ["O", "4e", 0.2712, 0.2099, 0.9727], ["O", "4e", 0.2781, 0.0166, 0.5916], ["O", "4e", 0.3957, 0.6672, 0.828]], "relaxed_in": "r²SCAN", "starting_structure": "a calculated one from the Materials Project"}, "values": {"static_permittivity": 5.39, "electronic_permittivity": 2.44, "ionic_permittivity": 2.95, "refractive_index": 1.56, "principal_refractive_indices": [1.554, 1.564, 1.569], "birefringence": 0.015, "reflectance_below_the_gap": 0.048, "electronic_polarisability_Å3_per_formula_unit": 7.5, "static_permittivity_tensor": [[5.7, 0, 0.16], [0, 5.32, 0], [0.16, 0, 5.14]], "electronic_permittivity_tensor": [[2.46, 0, 0.01], [0, 2.45, 0], [0.01, 0, 2.42]], "born_charges_e": [{"site": "Mg", "mean": 2.12, "tensor": [[2.0, -0.1, 0.02], [-0.04, 2.17, -0.17], [-0.01, -0.03, 2.18]]}, {"site": "Al", "mean": 2.73, "tensor": [[2.92, 0.05, 0.01], [-0.14, 2.71, 0.2], [-0.04, 0.16, 2.58]]}, {"site": "P", "mean": 3.5, "tensor": [[3.64, 0.14, 0], [-0.09, 3.58, -0.21], [0.1, 0.03, 3.28]]}, {"site": "O1", "mean": -1.63, "tensor": [[-1.58, 0.41, 0.35], [0.44, -1.73, -0.26], [0.36, -0.31, -1.58]]}, {"site": "O2", "mean": -1.64, "tensor": [[-1.43, -0.25, -0.55], [-0.18, -1.55, -0.25], [-0.54, -0.29, -1.94]]}, {"site": "O3", "mean": -1.75, "tensor": [[-1.62, -0.13, 0.08], [-0.13, -1.59, -0.34], [0.15, -0.28, -2.02]]}, {"site": "O4", "mean": -1.68, "tensor": [[-1.31, -0.43, -0.2], [-0.44, -2.31, -0.71], [-0.22, -0.65, -1.42]]}, {"site": "O5", "mean": -1.66, "tensor": [[-2.62, -0.51, 0.28], [-0.51, -1.28, 0.2], [0.19, 0.15, -1.06]]}], "infrared_active_frequencies_cm-1": [107, 138, 154, 164, 183, 192, 200, 214, 233, 248, 274, 302, 312, 328, 330, 340, 360, 387, 400, 403, 443, 456, 470, 478, 483, 500, 502, 565, 577, 615, 619, 654, 670, 685, 739, 831, 876, 1016, 1027, 1050, 1059, 1111, 1134, 1147, 1218], "permittivity_that_each_adds": [0.1, 0.02, 0.04, 0.0, 0.07, 0.05, 0.0, 0.11, 0.03, 0.2, 0.01, 0.03, 0.03, 0.17, 0.43, 0.04, 0.02, 0.22, 0.07, 0.06, 0.02, 0.04, 0.06, 0.05, 0.11, 0.07, 0.05, 0.09, 0.01, 0.01, 0.01, 0.09, 0.08, 0.0, 0.04, 0.11, 0.04, 0.0, 0.05, 0.05, 0.07, 0.0, 0.11, 0.07, 0.01], "other_optical_frequencies_cm-1": [103, 110, 129, 144, 150, 151, 174, 179, 185, 193, 211, 220, 257, 279, 308, 315, 321, 338, 344, 355, 377, 396, 400, 441, 441, 481, 487, 490, 509, 511, 561, 566, 573, 609, 677, 680, 748, 750, 831, 886, 1037, 1038, 1068, 1079, 1109, 1114, 1141, 1173], "highest_polar_longitudinal_frequency_cm-1": 1246}, "ground_state": {"method": "r²SCAN", "program": "dft", "energy_above_hull_meV_per_atom": 2, "magnetic_order": "none"}, "notes_on_the_results": {"notes": ["Of the 2.95 that the ions add to the mean permittivity, 0.43 comes from the vibration at 330 cm⁻¹ (kinetic energy 58% Mg and 39% O). The lowest vibration that adds 0.1 or more is at 214 cm⁻¹ (72% O and 19% Al), and adds 0.11. The polar vibrations' mean frequency, weighted by what each adds and taken over inverse squares, is 342 cm⁻¹. That leaves out those under 138 cm⁻¹, which together add only 0.10.", "The lowest optical vibration's kinetic energy is 62% O and 31% Al, and the highest one's 68% O and 30% P.", "The structure's symmetry forbids piezoelectricity."]}, "run_times": {"this_property": ["r²SCAN DFPT Γ-point phonons, permittivity and Born charges with their ground state (32 atoms, 36 k-points, further k-points of its own for the field's response): 90 s on 16 vCPUs (AMD EPYC)."]}}